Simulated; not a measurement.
{"property": "formation energy and charge levels of a defect in a 2D semiconductor or insulator", "host": "monolayer SnSe₂ (1T)", "formula": "SnSe2", "defect": "a vacancy on a site of Se beside a vacancy on a site of Se in the same plane of atoms", "symbol": "v_Se–v_Se", "series": ["Atoms on a site of Se, beside a vacancy on a site of Se in the same plane of atoms, in monolayer SnSe₂, with what is put in changing", "Monolayers with a vacancy on the site of an anion beside a vacancy on the site of an anion in the same plane of atoms, with the host changing"], "method": "Plane-wave PAW DFT in our DFT code, on a free-standing monolayer that repeats only in its plane, with no symmetry and no vibrations. r²SCAN+rVV10 made 72 rough relaxations in a cell of 36 sites at one k-point, from different sites, remade bonds, random moves and net spins, and from the lowest neutral shapes among 120 relaxations in the learned potential PET-MAD and in another. r²SCAN+rVV10 relaxed the lowest few at each charge in the main cell of 108 sites at Γ, and HSE06, which has no dispersion here, relaxed the lowest few of those, and each charge's shape at the next. r²SCAN+rVV10 also tried HSE06's lowest. rev-vdW-DF2 relaxed only r²SCAN+rVV10's lowest, or failing that HSE06's. Each of these three functionals has its own lattice, which is held. Forces were brought under 0.025 eV/Å. The charges from −2 to +2 were tried. The screened hybrid is a single point on HSE06's structure. It is r²SCAN with a share of exact exchange that follows the sheet's calculated screening, from 10% at short range to 100% at long range. Spin–orbit coupling is only in the values that name it, which are single points with any moment along the normal. Each listed charge's lowest state in the main cell was tested by our DFT code's search for lower electronic states. A charged cell is corrected to a lone defect by our own form of the dielectric-slab correction (after Komsa and others, Phys. Rev. X 4, 031044), with r²SCAN+rVV10's static polarisabilities and the far atoms' potentials.", "lab_check_and_known_error": "This kind missed its lab check for levels, sites and ionisation energies, and passed it for the type of doping. The levels were measured by tunnelling in Mo and W dichalcogenides on substrates, while these sheets are free, and are themselves uncertain by 0.1 to 0.35 eV. With spin–orbit shifts added, HSE06's one-electron levels missed 21 measured depths by 0.30 eV on average (14% of the gap, against a mark of 10%), mostly by being shallower, and ordered 87% of clearly different pairs rightly. Its charge transition levels missed 12 by 0.29 eV (15%), the screened hybrid's by 0.27 (14%), and both ordered only 55% rightly. HSE06 had the measured type of doping in 24 of 26 cases, and the site, shape or spin in 10 of 14, some of them measured on thicker crystals, and two hosts' ionisation energies missed by 3% on average. Before doubtful measurements were set aside those were 25 of 29, 10 of 15 and, for three hosts, 6%. No formation energy was checked against a measurement. In r²SCAN+rVV10, and mostly in Mo and W dichalcogenides, a cell about twice as large moved formation energies and levels by 0.02 eV on average (under 1% of the mean energy or gap), though a shallow carrier's can move by 0.2. In that functional VASP repeated 49 formation energies to 0.02 eV on average (0.7% of their mean size), and 99 levels to under 0.01 eV (0.3% of the gap). In 59 cases from across this kind, a search with three times the starts found an HSE06 state that was over 0.1 eV lower (4% of a typical gap) at 10 of 195 charges, by up to 0.85 eV, though at none in a Mo or W dichalcogenide.", "definitions": "A defect counts as named while its guests stay near their sites and no other atom leaves its own by most of a bond. Other defects of the same atoms, such as swaps, weren't searched in full. Charge transition levels are thermodynamic, between the lowest shapes and spins found at each charge, and include the weakly screened energy of charging a sheet in vacuum. Of the band gaps, only the screened hybrid's and G₀W₀'s have that energy too, so a level just beyond another method's edge (a negative depth) can be inside a free sheet's gap. The screened hybrid's depths can be a few tenths of an eV too large, as its gap is mostly wider than G₀W₀'s and lacks spin–orbit coupling. A substrate or a dielectric would narrow the gap, and make donors and acceptors shallower. A carrier spreads over the cell if its mean weight on the outer half of the atoms is over 60% of that on all. A charge that is only such a carrier isn't counted, and a method that doesn't hold a charge has no value for its levels. A defect that is positive at mid-gap acts as a donor, and one that is negative as an acceptor, while a neutral one may still be a deep trap. There two charges are given where a level lies within 0.1 eV, and a neutral defect's spread carrier counts as given up. The screening length is 2π times the in-plane polarisability. One-electron levels are Kohn–Sham eigenvalues above that method's valence band, aligned by the far atoms with no charge correction. They're among the ten bands on either side of the last filled one, less those that spread over the cell. Without spin or spin–orbit coupling each holds two electrons. HSE06's solid reservoirs have r²SCAN+rVV10's cells, which are scaled to its own minimum unless they hold layers, chains or molecules. In a limit that is rich in one of the host's elements, the monolayer sets the other's, and no further compound is considered. A method in which the monolayer is unstable against its elements has no such limits. Heights count from the bent sheet, and nearest atoms are in Å from the defect's middle, with z along the normal. Moments are Hirshfeld's. A small v is a vacancy.", "notes": [], "host_values": {"lattice_constants_Å": {"HSE06": [3.823], "r²SCAN+rVV10": [3.815], "rev-vdW-DF2": [3.848]}, "bonds_in_HSE06_Å": {"Sn–Se": [2.7]}, "band_gap_eV": {"HSE06": 1.52, "screened hybrid": 2.36, "r²SCAN+rVV10": 1.1, "rev-vdW-DF2": 0.71, "r²SCAN+rVV10 with spin–orbit coupling": 1.08, "G₀W₀ from r²SCAN, on HSE06's structure": 2.19}, "valence_band_from_the_vacuum_eV": {"HSE06": -6.58, "screened hybrid": -7.05, "r²SCAN+rVV10": -6.34, "rev-vdW-DF2": -6.17, "r²SCAN+rVV10 with spin–orbit coupling": -6.29}, "static_screening_length_in_r²SCAN+rVV10_Å": 57.8, "carriers_trapped_by_the_perfect_sheet": {"about": "In the same cells and methods, the sheet with no defect was searched for a pair of holes or of electrons that traps itself, from joined atoms and broken bonds, and in HSE06 for a single carrier, from a few distortions. A positive depth means that they are lower trapped than in the band, and a negative one that the state is metastable. No barrier to trapping was calculated, and none of this was checked against a measurement.", "states": [{"carriers": "two holes", "structure_in_HSE06": "Of the host's atoms, these have drawn together: Se–Se from 3.82 to 2.39 Å. Of the host's atoms, these have drawn apart: Se–Sn from 2.70 to 3.85 Å (×2). The sheet bends by 0.2 Å across the cell.", "transition": "(+2/0)", "above_the_valence_band_eV": {"HSE06": -0.08, "screened hybrid": 0.24, "r²SCAN+rVV10": -0.44}}]}, "formation_energy_eV_per_formula_unit": {"HSE06": -1.22, "r²SCAN+rVV10": -1.11, "rev-vdW-DF2": -0.81}}, "formation_energy_when_neutral_eV": {"caution": "Some of these results are doubtful; see the notes after them.", "from solid Se (P3_121)": {"HSE06": 2.38, "r²SCAN+rVV10": 2.64, "rev-vdW-DF2": 1.51}, "Sn-rich": {"HSE06": 1.16, "r²SCAN+rVV10": 1.52, "rev-vdW-DF2": 0.7}, "Se-rich": {"HSE06": 2.38, "r²SCAN+rVV10": 2.64, "rev-vdW-DF2": 1.51}, "notes_on_the_results": {"caution": ["The defect overlaps its images, so this value depends on the cell's size. In r²SCAN+rVV10 it moves by +0.49 eV from Γ to the zone's boundary. In r²SCAN+rVV10 and rev-vdW-DF2 a carrier spreads over the cell, unlike in HSE06."]}}, "energy_to_part_it_into_its_two_neutral_defects_eV": {"HSE06": 0.45, "r²SCAN+rVV10": 0.54, "rev-vdW-DF2": 0.5}, "charge_with_the_Fermi_level_at_mid_gap": {"HSE06": "+2 or +1", "screened hybrid": "+2 or +1", "r²SCAN+rVV10": "+1", "rev-vdW-DF2": "+1"}, "charges_stable_within_the_gap": {"HSE06": [2, 1, 0], "screened hybrid": [2, 1, 0, -1]}, "charge_transition_levels": [{"transition": "(+2/+1)", "caution": "Some of these results are doubtful; see the notes after them.", "from_the_vacuum_eV": {"HSE06": -5.9, "screened hybrid": -5.92, "r²SCAN+rVV10": -6.06, "rev-vdW-DF2": -6.27, "r²SCAN+rVV10 with spin–orbit coupling": -6.05}, "above_the_valence_band_eV": {"HSE06": 0.68, "screened hybrid": 1.13, "r²SCAN+rVV10": 0.28, "rev-vdW-DF2": -0.1, "r²SCAN+rVV10 with spin–orbit coupling": 0.25}, "below_the_conduction_band_eV": {"HSE06": 0.84, "screened hybrid": 1.23, "r²SCAN+rVV10": 0.83, "rev-vdW-DF2": 0.81, "r²SCAN+rVV10 with spin–orbit coupling": 0.83}, "notes_on_the_results": {"caution": ["A carrier spreads over the cell, so this is a shallow, band-like level whose depth is mostly set by the cell's size, above all in the screened hybrid. In r²SCAN+rVV10 it moves by +0.15 eV from Γ to the zone's boundary."]}}, {"transition": "(+1/0)", "caution": "Some of these results are doubtful; see the notes after them.", "from_the_vacuum_eV": {"HSE06": -5.57, "screened hybrid": -5.65, "r²SCAN+rVV10": -5.59, "rev-vdW-DF2": -5.82, "r²SCAN+rVV10 with spin–orbit coupling": -5.58}, "above_the_valence_band_eV": {"HSE06": 1.01, "screened hybrid": 1.39, "r²SCAN+rVV10": 0.74, "rev-vdW-DF2": 0.36, "r²SCAN+rVV10 with spin–orbit coupling": 0.72}, "below_the_conduction_band_eV": {"HSE06": 0.52, "screened hybrid": 0.97, "r²SCAN+rVV10": 0.36, "rev-vdW-DF2": 0.36, "r²SCAN+rVV10 with spin–orbit coupling": 0.36}, "notes_on_the_results": {"caution": ["A carrier spreads over the cell at one of the two charges, so this value depends on the cell's size. In r²SCAN+rVV10 it moves by +0.27 eV from Γ to the zone's boundary."]}}, {"transition": "(0/-1)", "from_the_vacuum_eV": {"HSE06": -4.78, "screened hybrid": -4.85}, "above_the_valence_band_eV": {"HSE06": 1.8, "screened hybrid": 2.2}, "below_the_conduction_band_eV": {"HSE06": -0.28, "screened hybrid": 0.16}}, {"transition": "(-1/-2)", "caution": "Some of these results are doubtful; see the notes after them.", "from_the_vacuum_eV": {"HSE06": -4.47, "screened hybrid": -4.5}, "above_the_valence_band_eV": {"HSE06": 2.11, "screened hybrid": 2.54}, "below_the_conduction_band_eV": {"HSE06": -0.59, "screened hybrid": -0.18}, "notes_on_the_results": {"caution": ["At the charge -2 the carrier is lower when spread over the cell in r²SCAN+rVV10, where a higher state that holds it is counted."]}}], "agreement_of_the_methods": "HSE06, r²SCAN+rVV10 and rev-vdW-DF2 agree on the sign of the formation energy from the elements, and span 1.13 eV, or 43% of the largest. HSE06, screened hybrid, r²SCAN+rVV10 and rev-vdW-DF2 agree on its charge at mid-gap, though a level lies close to there. From the vacuum, the 4 functionals' (+2/+1) levels span 0.37 eV, or 24% of HSE06's gap. From the vacuum, the 4 functionals' (+1/0) levels span 0.25 eV, or 16% of HSE06's gap. From the vacuum, the 2 functionals' (0/-1) levels span 0.07 eV, or 5% of HSE06's gap. From the vacuum, the 2 functionals' (-1/-2) levels span 0.03 eV, or 2% of HSE06's gap.", "states": [{"charge": 2, "method": "HSE06", "net_spin_μB": 0, "structure": "A site of Se is empty, and around it Sn–Sn is 4.13, 4.22 and 4.34 Å, against 3.82 Å in the perfect sheet. A site of Se is empty, and around it Sn–Sn is 4.13, 4.21 and 4.33 Å, against 3.82 Å in the perfect sheet. The two sites are 3.84 Å apart, in one plane of atoms. Of the host's atoms, these have drawn apart: Se–Sn from 2.70 to 3.25 Å. The sheet bends by 0.4 Å across the cell.", "one_electron_levels_in_the_gap_eV": {"HSE06": [], "r²SCAN+rVV10 with spin–orbit coupling": []}, "charge_correction_eV": 2.18, "nearest_atoms": ["Sn -0.93 -0.53 0.72", "Sn -3.10 2.86 -0.18", "Sn 0.92 -4.12 -0.18", "Sn 1.22 2.86 -0.56", "Sn 3.08 -0.37 -0.56", "Se -0.93 -2.56 -1.12", "Se -2.68 0.47 -1.12", "Se 0.99 4.79 1.28", "Se 4.65 -1.54 1.28", "Se 2.82 -4.86 1.46", "Se -2.80 4.88 1.46", "Se -0.86 -5.00 1.66", "Se -4.76 1.75 1.66", "Se 2.87 1.66 1.20", "Se -1.02 3.80 -1.68", "Se 2.78 -2.78 -1.68", "Se 0.94 0.54 -1.71", "Se -3.08 -1.78 1.98"]}, {"charge": 1, "method": "HSE06", "net_spin_μB": 1, "structure": "A site of Se is empty, and around it Sn–Sn is 4.12, 4.23 and 4.33 Å, against 3.82 Å in the perfect sheet. A site of Se is empty, and around it Sn–Sn is 4.12, 4.23 and 4.33 Å, against 3.82 Å in the perfect sheet. The two sites are 3.84 Å apart, in one plane of atoms. Of the host's atoms, these have drawn apart: Se–Sn from 2.70 to 3.24 Å. The sheet bends by 0.4 Å across the cell.", "electrons_spread_over_the_cell": 1, "one_electron_levels_in_the_gap_eV": {"HSE06": [], "r²SCAN+rVV10 with spin–orbit coupling": ["0.00 (×2): filled"]}, "charge_correction_eV": 0.58, "nearest_atoms": ["Sn -0.94 -0.54 0.73", "Sn -3.09 2.85 -0.17", "Sn 0.92 -4.11 -0.18", "Sn 3.09 -0.38 -0.56", "Sn 1.22 2.86 -0.56", "Se -2.68 0.45 -1.11", "Se -0.95 -2.54 -1.12", "Se 0.99 4.79 1.29", "Se 4.65 -1.54 1.28", "Se -2.81 4.90 1.47", "Se 2.83 -4.88 1.46", "Se -4.78 1.75 1.67", "Se -0.88 -5.02 1.67", "Se 2.86 1.65 1.20", "Se -1.00 3.80 -1.69", "Se 2.79 -2.77 -1.69", "Se 0.93 0.53 -1.69", "Se -3.08 -1.78 1.99"], "next_states_found": [{"higher_by_eV": {"HSE06": 0.36}, "net_spin_μB": 1, "structure": "A site of Se is empty, and around it Sn–Sn is 4.16, 4.21 and 4.46 Å, against 3.82 Å in the perfect sheet. A site of Se is empty, and around it Sn–Sn is 4.16, 4.27 and 4.42 Å, against 3.82 Å in the perfect sheet. The two sites are 3.84 Å apart, in one plane of atoms. The sheet bends by 0.7 Å across the cell."}]}, {"charge": 0, "method": "HSE06", "net_spin_μB": 0, "structure": "A site of Se is empty, and around it Sn–Sn is 3.59, 4.09 and 4.17 Å, against 3.82 Å in the perfect sheet. A site of Se is empty, and around it Sn–Sn is 4.20, 4.22 and 4.35 Å, against 3.82 Å in the perfect sheet. The two sites are 3.84 Å apart, in one plane of atoms. Of the host's atoms, these have drawn apart: Se–Sn from 2.70 to 3.23 Å. The sheet bends by 0.5 Å across the cell.", "one_electron_levels_in_the_gap_eV": {"HSE06": ["0.08: filled, 87% on Se, 13% on Sn", "0.19: filled, 79% on Se, 21% on Sn", "0.75: filled, 70% on Se, 30% on Sn"], "r²SCAN+rVV10 with spin–orbit coupling": []}, "nearest_atoms": ["Sn 0.93 -3.74 0.46", "Sn -0.90 -0.65 0.48", "Sn -3.12 2.83 -0.29", "Sn 3.10 -0.46 -0.68", "Sn 1.21 2.80 -0.72", "Se -2.73 0.48 -1.25", "Se -2.78 4.83 1.36", "Se 0.98 4.75 1.16", "Se -1.17 -2.63 -1.28", "Se 4.67 -1.50 1.30", "Se 2.81 1.59 1.07", "Se -4.79 1.75 1.59", "Se 2.90 -2.81 -1.70", "Se -1.01 3.79 -1.81", "Se -3.08 -1.72 1.93", "Se -1.14 -5.07 1.93", "Se 3.16 -5.04 1.75", "Se 0.97 0.49 -1.89"], "next_states_found": [{"higher_by_eV": {"HSE06": 0.12}, "net_spin_μB": 0, "structure": "A site of Se is empty, and around it Sn–Sn is 4.10, 4.21 and 4.32 Å, against 3.82 Å in the perfect sheet. A site of Se is empty, and around it Sn–Sn is 4.10, 4.21 and 4.32 Å, against 3.82 Å in the perfect sheet. The two sites are 3.84 Å apart, in one plane of atoms. Of the host's atoms, these have drawn apart: Se–Sn from 2.70 to 3.24 Å. The sheet bends by 0.5 Å across the cell."}]}, {"charge": -1, "method": "HSE06", "net_spin_μB": 1, "structure": "A site of Se is empty, and around it Sn–Sn is 3.61, 4.04 and 4.08 Å, against 3.82 Å in the perfect sheet. A site of Se is empty, and around it Sn–Sn is 3.93, 4.18 and 4.21 Å, against 3.82 Å in the perfect sheet. The two sites are 3.84 Å apart, in one plane of atoms. The sheet bends by 0.4 Å across the cell.", "largest_moments_μB": ["Sn 0.19", "Se 0.13", "Se 0.12", "Se 0.10", "Se 0.09"], "one_electron_levels_in_the_gap_eV": {"HSE06": ["0.25: up, filled, 76% on Se, 24% on Sn", "0.75: up, filled, 70% on Se, 30% on Sn", "1.18: up, filled, 67% on Se, 33% on Sn", "0.27: down, filled, 75% on Se, 25% on Sn", "0.76: down, filled, 70% on Se, 30% on Sn"]}, "charge_correction_eV": 0.52, "nearest_atoms": ["Sn 0.95 -3.71 0.38", "Sn -0.86 -0.59 0.30", "Sn 1.10 2.70 -0.58", "Sn -3.10 2.87 -0.41", "Sn 3.09 -0.46 -0.69", "Se -2.75 0.50 -1.38", "Se -2.82 4.82 1.34", "Se 2.88 1.52 1.14", "Se 4.68 -1.53 1.29", "Se -1.16 -2.65 -1.37", "Se 0.97 4.87 1.27", "Se -4.74 1.76 1.51", "Se -3.05 -1.68 1.84", "Se -1.13 -5.04 1.88", "Se 2.94 -2.82 -1.73", "Se 3.15 -5.03 1.73", "Se -1.08 3.86 -1.87", "Se 1.00 0.41 -1.98"]}, {"charge": -2, "method": "HSE06", "net_spin_μB": 0, "structure": "A site of Se is empty, and around it Sn–Sn is 3.58, 3.92 and 4.00 Å, against 3.82 Å in the perfect sheet. A site of Se is empty, and around it Sn–Sn is 3.50, 3.93 and 4.21 Å, against 3.82 Å in the perfect sheet. The two sites are 3.84 Å apart, in one plane of atoms. The sheet bends by 0.3 Å across the cell.", "one_electron_levels_in_the_gap_eV": {"HSE06": ["0.16: filled, 91% on Se, 9% on Sn", "0.42: filled, 75% on Se, 25% on Sn", "0.70: filled, 70% on Se, 30% on Sn", "0.88: filled, 70% on Se, 30% on Sn"], "r²SCAN+rVV10 with spin–orbit coupling": ["0.11 (×2): filled", "0.34 (×2): filled", "0.68 (×2): filled", "0.84 (×2): filled"]}, "charge_correction_eV": 2.17, "nearest_atoms": ["Sn 0.95 -3.70 0.36", "Sn -0.75 -0.56 0.08", "Sn 0.85 2.54 -0.16", "Sn -3.05 2.92 -0.53", "Sn 3.10 -0.48 -0.63", "Se 2.99 1.36 1.32", "Se -2.85 4.82 1.31", "Se -2.73 0.53 -1.50", "Se -4.70 1.77 1.40", "Se 4.74 -1.60 1.34", "Se -1.13 -2.72 -1.46", "Se 0.90 5.08 1.48", "Se -3.05 -1.67 1.76", "Se -1.14 -5.04 1.86", "Se 2.99 -2.85 -1.69", "Se 3.15 -5.04 1.76", "Se 1.08 0.34 -1.98"]}], "lowest_neutral_shapes_of_the_search": [{"method": "r²SCAN+rVV10, roughly, in the small cell", "above_the_lowest_eV": 0.0, "net_spin_μB": 0, "structure": "A site of Se is empty, and around it Sn–Sn is 3.54, 4.00 and 4.08 Å, against 3.82 Å in the perfect sheet. A site of Se is empty, and around it Sn–Sn is 4.11, 4.18 and 4.24 Å, against 3.82 Å in the perfect sheet. The two sites are 3.81 Å apart, in one plane of atoms. The sheet bends by 0.3 Å across the cell."}, {"method": "r²SCAN+rVV10, roughly, in the small cell", "above_the_lowest_eV": 0.17, "net_spin_μB": 0, "structure": "A site of Se is empty, and around it Sn–Sn is 3.41, 3.90 and 4.07 Å, against 3.82 Å in the perfect sheet. A site of Se is empty, and around it Sn–Sn is 4.05 (×2) and 4.27 Å, against 3.82 Å in the perfect sheet. The two sites are 3.81 Å apart, in one plane of atoms. Of the host's atoms, these have drawn apart: Se–Sn from 2.71 to 3.80 Å. The sheet bends by 0.3 Å across the cell."}, {"method": "r²SCAN+rVV10, roughly, in the small cell", "above_the_lowest_eV": 0.28, "net_spin_μB": 0, "structure": "A site of Se is empty, and around it Sn–Sn is 4.12, 4.14 and 4.30 Å, against 3.82 Å in the perfect sheet. A site of Se is empty, and around it Sn–Sn is 4.10, 4.14 and 4.39 Å, against 3.82 Å in the perfect sheet. The two sites are 3.81 Å apart, in one plane of atoms. The sheet bends by 0.5 Å across the cell."}], "run_times": ["r²SCAN+rVV10 single point in our DFT code (36 atoms): 18 s on 4 vCPUs (AMD EPYC).", "r²SCAN+rVV10 rough relaxations of the search, up to eight in turn, in our DFT code, 14 runs (34 atoms): 59 to 920 s each on 4 vCPUs (AMD EPYC, Intel Xeon).", "relaxations with a learned potential, and not DFT (34 atoms): 2 s on one shared H100.", "relaxations with the learned potential PET-MAD, and not DFT (34 atoms): 82 s on 16 vCPUs (AMD EPYC).", "r²SCAN+rVV10 single point in our DFT code, 6 runs (106 to 108 atoms): 45 to 139 s each on 16 vCPUs (AMD EPYC, Intel Xeon).", "r²SCAN+rVV10 relaxation in our DFT code, 14 runs (106 atoms): 148 to 718 s each on 16 vCPUs (AMD EPYC, AMD EPYC 9755, Intel Xeon).", "HSE06 single point in our DFT code (108 atoms): 14 s on one H200.", "HSE06 relaxation in our DFT code, 8 runs (106 atoms): 12 to 39 s each on one H200.", "HSE06 relaxation in our DFT code, 4 runs (106 atoms): 251 to 1,144 s each on 16 vCPUs (AMD EPYC, Intel Xeon).", "HSE06 relaxation in our DFT code (106 atoms): 26 s on one H100.", "HSE06 search for a lower electronic state in our DFT code, 3 runs (106 atoms): 33 to 42 s each on one H200.", "r²SCAN+rVV10 search for a lower electronic state in our DFT code, 4 runs (106 atoms): 127 to 331 s each on 16 vCPUs (AMD EPYC, Intel Xeon).", "screened hybrid single point in our DFT code (108 atoms): 36 s on one H200.", "screened hybrid single point with a search for a lower electronic state in our DFT code, 3 runs (106 atoms): 52 to 119 s each on one H200.", "rev-vdW-DF2 single point in our DFT code (108 atoms): 47 s on 16 vCPUs (AMD EPYC).", "rev-vdW-DF2 relaxation with a search for a lower electronic state in our DFT code, 5 runs (106 atoms): 82 to 427 s each on 16 vCPUs (AMD EPYC, Intel Xeon).", "r²SCAN+rVV10 spin–orbit single point in our DFT code (108 atoms): 14 s on one H200.", "r²SCAN+rVV10 spin–orbit single point with a search for a lower electronic state in our DFT code, 3 runs (106 atoms): 12 to 31 s each on one H200.", "HSE06 search for a lower electronic state in our DFT code (106 atoms): 2,821 s on 16 vCPUs (Intel Xeon).", "screened hybrid single point with a search for a lower electronic state in our DFT code, 2 runs (106 atoms): 1,482 to 3,356 s each on 32 vCPUs (AMD EPYC, Intel Xeon).", "HSE06 search for a lower electronic state in our DFT code, in which at least one calculation stopped for want of memory (106 atoms): 2,238 s on 16 vCPUs (Intel Xeon).", "HSE06 search for a lower electronic state in our DFT code (106 atoms): 1,156 s on 60 vCPUs (Intel Xeon).", "r²SCAN+rVV10 spin–orbit single point with a search for a lower electronic state in our DFT code (106 atoms): 146 s on 32 vCPUs (AMD EPYC)."]}